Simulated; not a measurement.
{"property": "hyperfine couplings of a paramagnetic defect, as ESR and ENDOR would see them", "host": "hafnon, HfSiO₄", "formula": "HfSiO4", "defect": "B on a site of Si next to F on a site of O", "symbol": "B_Si–F_O", "charge": 1, "spin_S": "1/2", "method": "Every coupling is calculated by DFT, and not measured, in the plane-wave PAW program VASP 6.6.1 (a patched build), with the tensors as in Szász, Hornos, Marsman and Gali (Phys. Rev. B 88, 075202). Each is under its method's name: the screened hybrid HSE06; DD-PBE0, an unscreened hybrid with a share of 1/ε∞ = 0.269 of exact exchange (with ε∞ from r²SCAN in our DFT code); the meta-GGA r²SCAN; or the GGA PBEsol. With less exact exchange a trapped carrier tends to spread further. The cell has 180 sites, on r²SCAN's lattice from our DFT code, with the Γ point alone, a cutoff of 400 eV and the PAW files B, F, Hf_sv, O and Si_GW. The starting structure and the spin came from an earlier search over sites, shapes and spins, in r²SCAN and HSE06 in our DFT code. HSE06 relaxed it at that spin, aiming at forces under 0.05 eV/Å. Each method was then made self-consistent at that one structure and spin, from HSE06's orbitals. The contact term includes VASP's perturbative term for the core's polarisation at B, F and O, which VASP finds with a GGA's potential in every method. It leaves out the frozen core's polarisation at Hf and Si. No quadrupole coupling is given for Hf, as the field gradient there depends too much on the PAW file or on spin–orbit coupling. The calculation is scalar-relativistic, with no spin–orbit coupling, and so has no g shift and no orbital term. It has no vibrations either. Nuclear spins, moments and abundances are from EasySpin's table, after Stone (IAEA INDC(NDS)-0658 and 0650).", "lab_check": "For nuclei other than transition-metal guests' own, the method passed its check against 73 measured couplings of 45 centres: HSE06's median error in a coupling's size was 7%, with 65 within 30%. DD-PBE0's was 7%, r²SCAN's 10% and PBEsol's 19%. HSE06's median error in 16 measured quadrupole couplings' sizes was 8%, and 58 of 71 centres had the point group of their source's model. Signs weren't checked, and many of the measured values were read from abstracts or from others' tables. Another 8 measured centres have no finished calculation.", "known_error": "In tests in HSE06 on a few centres, the largest coupling of the atom with the most spin changed by up to 7% in a cell twice as large (5 centres, in SiC, AlN, Si₃N₄ and HfO₂), by up to 3% with a higher cutoff and finer grids (9 centres), and by under 1% when relaxed further (10). In the first two of those tests, weaker couplings changed by up to 11% and 6%. All of those were at the Γ point. For five more centres in smaller cells of InGaZnO₄, In₂O₃ and ZnO, three of them at a mean-value point, the higher cutoff and finer grids changed none by over 4%. In narrower gaps the spin reaches further, and the errors are larger: for Se⁺ in Si, in PBEsol, 512 sites on a mesh changed the nearest Si's coupling by about 20%, and a weaker one by over a factor of two. Each PAW file was tested on a few small radicals or free ions, against all-electron X2C in PySCF in the same functional, with the coupling's operator by our own code. Each isotope below has VASP's error in a for the worst test with s-like spin, and for the worst with pure p or d spin, whose a comes from polarisation alone, where there was such a test. Those errors are percentages of the all-electron HSE06 value, and a positive one lies on the side away from zero. With p or d spin, much of r²SCAN's and PBEsol's difference from HSE06 in a is this error in the core's treatment, so b and the atoms' spins compare the functionals more fairly. The field gradients weren't tested in that way. Quadrupole couplings of B, Zn, Ga, Ge and In may be somewhat off. Searching 61 defects again, with three times the random moves, found a lower state at 7 of their 183 stable charges (4%).", "definitions": "Couplings are for H = S·A·I, with the state's whole spin S, and include the sign of the isotope's magnetic moment. The isotropic part a is the contact term. The axial part b is half of the dipolar principal value of largest size, so an axial tensor has a + 2b along its axis and a − b across it. At g = 2, 28.0 MHz splits a line by 1 mT. Vzz is the electric field gradient's principal value of largest size, and η is |Vxx − Vyy|/|Vzz|. In the methods other than HSE06, b and Vzz are from the principal values whose axes lie nearest to HSE06's. An atom's spin is the net spin, in electrons, of all the space that is nearer to it than to any other atom, so a vacancy's is shared among its neighbours. The parts by angular momentum are those within its PAW sphere, which misses much of a diffuse orbital and can take in some of a neighbour's. Places are in Å from the defect's middle. They and the axes are in the Cartesian frame of the primitive cell below. A small v is a vacancy.", "structure_in_HSE06": {"in_words": "One F lies on a 3-fold site of O, with 2 Hf at 2.10 to 2.23 Å, 1 B at 2.23 Å and 2 O at 2.39 to 2.42 Å. One B lies 0.48 Å from a 4-fold site of Si, with 3 O at 1.35 to 1.43 Å. Those two atoms are 2.23 Å apart.", "atoms_as_element_x_y_z_spin": ["F 0.00 0.80 0.77 0.00", "B 0.00 -0.80 -0.77 -0.02", "O 1.15 -0.57 -1.43 0.07", "O -1.15 -0.57 -1.43 0.07", "O 0.00 -1.59 0.43 0.80", "Hf 0.00 2.87 1.10 0.00", "Hf 0.00 -0.42 2.64 -0.01", "O 0.00 1.62 3.02 0.00", "Hf 0.00 -0.49 -3.43 0.00", "O 2.02 -0.51 2.12 0.02", "O -2.02 -0.51 2.12 0.02", "O 1.21 2.79 -0.80 0.00", "O -1.21 2.79 -0.80 0.00", "O 0.00 -2.57 -2.99 0.00"]}, "spin_on_all_atoms_by_element": {"HSE06": {"B": -0.02, "F": 0.0, "Hf": -0.01, "O": 1.03, "Si": 0.0}, "DD-PBE0": {"B": -0.02, "F": 0.0, "Hf": -0.01, "O": 1.03, "Si": 0.0}, "r²SCAN": {"B": -0.02, "F": 0.0, "Hf": -0.02, "O": 1.04, "Si": 0.0}, "PBEsol": {"B": -0.01, "F": 0.0, "Hf": -0.02, "O": 1.03, "Si": -0.01}}, "isotopes": {"¹¹B": {"I": "3/2", "γ/2π_MHz/T": 13.663, "Q_barn": 0.04059, "natural_abundance_percent": 80.1, "tests_on_radicals": {"with s-like spin": {"all_electron_a_in_HSE06_MHz": 375, "VASP's_error_percent": {"HSE06": 1, "r²SCAN": 2, "PBEsol": 4}}, "with pure p spin": {"all_electron_a_in_HSE06_MHz": -22.0, "VASP's_error_percent": {"HSE06": 99, "r²SCAN": -81, "PBEsol": 5}}, "VASP's_error_in_b_in_HSE06_percent": 2}}, "¹⁹F": {"I": "1/2", "γ/2π_MHz/T": 40.078, "natural_abundance_percent": 100.0, "tests_on_radicals": {"with s-like spin": {"all_electron_a_in_HSE06_MHz": 999, "VASP's_error_percent": {"HSE06": -1, "r²SCAN": 7, "PBEsol": 0}}, "with pure p spin": {"all_electron_a_in_HSE06_MHz": 153, "VASP's_error_percent": {"HSE06": 32, "r²SCAN": 205, "PBEsol": 59}}, "VASP's_error_in_b_in_HSE06_percent": 1}}, "¹⁷O": {"I": "5/2", "γ/2π_MHz/T": -5.774, "Q_barn": -0.0256, "natural_abundance_percent": 0.038, "tests_on_radicals": {"with s-like spin": {"all_electron_a_in_HSE06_MHz": -275, "VASP's_error_percent": {"HSE06": 3, "r²SCAN": 15, "PBEsol": 6}}, "with pure p spin": {"all_electron_a_in_HSE06_MHz": -58.8, "VASP's_error_percent": {"HSE06": 5, "r²SCAN": 69, "PBEsol": 19}}, "VASP's_error_in_b_in_HSE06_percent": 2}}, "¹⁷⁷Hf": {"I": "7/2", "γ/2π_MHz/T": 1.728, "Q_barn": 3.37, "natural_abundance_percent": 18.6, "tests_on_radicals": {"with pure d spin": "none", "with s-like spin": {"all_electron_a_in_HSE06_MHz": 511, "VASP's_error_percent": {"HSE06": 10, "r²SCAN": 10, "PBEsol": 12}}, "VASP's_error_in_b_in_HSE06_percent": -7}}, "²⁹Si": {"I": "1/2", "γ/2π_MHz/T": -8.465, "natural_abundance_percent": 4.6832, "tests_on_radicals": {"with s-like spin": {"all_electron_a_in_HSE06_MHz": -416, "VASP's_error_percent": {"HSE06": 1, "r²SCAN": -5, "PBEsol": 2}}, "with pure p spin": {"all_electron_a_in_HSE06_MHz": -145, "VASP's_error_percent": {"HSE06": 3, "r²SCAN": -15, "PBEsol": 8}}, "VASP's_error_in_b_in_HSE06_percent": -1}}}, "about_the_shells": "No symmetry was imposed on the runs. The approximate point group has those of the crystal's operations that keep the nearby atoms within 0.07 Å (0.2 Å in a flexible network, if its bonds match), and the main spins and their couplings within 15%, in HSE06 or on a mesh if one was run. Spins and tensors are averaged over it, since the supercell and its k-point often have less symmetry than the defect. Where they split like nuclei by more than that, the group found is too low. A shell is the nuclei of one element that lie about as far from the defect's middle and whose principal values match within about 5% of the largest, by symmetry or by chance. Its values are their mean, and its place, neighbours and axis are those of one of them. Only the defect's own atoms, those with the most spin and the most strongly coupled are given, and none that lies nearly as close to the defect's image in the next cell. The values are for one frozen structure, whose spin can be gathered on fewer atoms than ESR finds. A real centre that hops or tunnels between like distortions shows their average, and one on another of the host's sites may differ.", "approximate_point_group": "Cs", "shells": [{"nucleus": "¹¹B", "count": 1, "role": "the defect's own", "place_Å": "0.00 -0.80 -0.77", "from_the_nearest_atom_with_the_most_spin_Å": 1.43, "neighbours": "3 O at 1.35 to 1.43 Å", "spin_on_each_atom": {"HSE06": -0.018, "DD-PBE0": -0.018, "r²SCAN": -0.02, "PBEsol": -0.011}, "spin_in_its_sphere_in_HSE06": {"s": -0.006, "p": -0.017}, "isotropic_a_MHz": {"HSE06": -28.1, "DD-PBE0": -28.7, "r²SCAN": -26.8, "PBEsol": -17.0}, "core's_part_of_a_in_HSE06_MHz": 2.24, "axial_b_MHz": {"HSE06": 4.4, "DD-PBE0": 4.51, "r²SCAN": 3.39, "PBEsol": 2.54}, "principal_values_in_HSE06_MHz": [-34.7, -30.3, -19.3], "axis_of_b_in_HSE06": "0.00 -0.54 0.84", "quadrupole_coupling_eQVzz/h_MHz": {"HSE06": 3.25, "DD-PBE0": 3.27, "r²SCAN": 3.32, "PBEsol": 3.04}, "η_in_HSE06": 0.51}, {"nucleus": "¹⁹F", "count": 1, "role": "the defect's own", "place_Å": "0.00 0.80 0.77", "from_the_nearest_atom_with_the_most_spin_Å": 2.42, "neighbours": "2 Hf at 2.10 to 2.23 Å, 1 B at 2.23 Å and 1 O at 2.39 Å", "spin_on_each_atom": {"HSE06": -0.001, "DD-PBE0": -0.001, "r²SCAN": -0.001, "PBEsol": 0.0}, "isotropic_a_MHz": {"HSE06": -18.0, "DD-PBE0": -18.4, "r²SCAN": -19.0, "PBEsol": -12.8}, "core's_part_of_a_in_HSE06_MHz": 0.08, "axial_b_MHz": {"HSE06": -2.0, "DD-PBE0": -2.02, "r²SCAN": -1.94, "PBEsol": -2.29}, "principal_values_in_HSE06_MHz": [-22.0, -16.0, -16.0], "axis_of_b_in_HSE06": "0.00 0.09 1.00"}, {"nucleus": "¹⁷O", "count": 1, "role": "the one with the most spin in HSE06", "place_Å": "0.00 -1.59 0.43", "neighbours": "1 B at 1.43 Å and 2 Hf at 2.38 to 2.50 Å", "spin_on_each_atom": {"HSE06": 0.798, "DD-PBE0": 0.817, "r²SCAN": 0.635, "PBEsol": 0.467}, "spin_in_its_sphere_in_HSE06": {"s": 0.013, "p": 0.65}, "isotropic_a_MHz": {"HSE06": -54.9, "DD-PBE0": -56.8, "r²SCAN": -80.8, "PBEsol": -20.8}, "core's_part_of_a_in_HSE06_MHz": 104, "axial_b_MHz": {"HSE06": -123, "DD-PBE0": -126, "r²SCAN": -98.9, "PBEsol": -70.4}, "principal_values_in_HSE06_MHz": [-301, 69.2, 67.2], "axis_of_b_in_HSE06": "1.00 0.00 0.00", "quadrupole_coupling_eQVzz/h_MHz": {"HSE06": -11.8, "DD-PBE0": -12.2, "r²SCAN": -8.24, "PBEsol": -4.23}, "η_in_HSE06": 0.59}, {"nucleus": "¹⁷O", "count": 2, "place_Å": "1.15 -0.57 -1.43", "from_the_nearest_atom_with_the_most_spin_Å": 2.41, "neighbours": "1 B at 1.35 Å and 2 Hf at 2.19 to 2.31 Å", "spin_on_each_atom": {"HSE06": 0.071, "DD-PBE0": 0.065, "r²SCAN": 0.096, "PBEsol": 0.096}, "spin_in_its_sphere_in_HSE06": {"s": 0.001, "p": 0.063}, "isotropic_a_MHz": {"HSE06": -4.44, "DD-PBE0": -4.65, "r²SCAN": -9.42, "PBEsol": -3.14}, "core's_part_of_a_in_HSE06_MHz": 10.4, "axial_b_MHz": {"HSE06": -12.5, "DD-PBE0": -11.8, "r²SCAN": -16.2, "PBEsol": -15.4}, "principal_values_in_HSE06_MHz": [-29.5, 8.17, 8.04], "axis_of_b_in_HSE06": "0.10 -0.61 0.79", "quadrupole_coupling_eQVzz/h_MHz": {"HSE06": -3.39, "DD-PBE0": -3.47, "r²SCAN": -2.82, "PBEsol": -2.38}, "η_in_HSE06": 0.51}, {"nucleus": "¹⁷O", "count": 2, "place_Å": "-2.02 -0.51 2.12", "from_the_nearest_atom_with_the_most_spin_Å": 2.85, "neighbours": "1 Si at 1.63 Å and 2 Hf at 2.09 to 2.34 Å", "spin_on_each_atom": {"HSE06": 0.019, "DD-PBE0": 0.017, "r²SCAN": 0.027, "PBEsol": 0.028}, "spin_in_its_sphere_in_HSE06": {"s": 0.001, "p": 0.017}, "isotropic_a_MHz": {"HSE06": -3.37, "DD-PBE0": -3.41, "r²SCAN": -4.67, "PBEsol": -2.48}, "core's_part_of_a_in_HSE06_MHz": 2.78, "axial_b_MHz": {"HSE06": -3.63, "DD-PBE0": -3.46, "r²SCAN": -4.81, "PBEsol": -4.58}, "principal_values_in_HSE06_MHz": [-10.6, 0.31, 0.22], "axis_of_b_in_HSE06": "0.63 -0.50 -0.59", "quadrupole_coupling_eQVzz/h_MHz": {"HSE06": 2.81, "DD-PBE0": 2.8, "r²SCAN": 2.57, "PBEsol": 2.44}, "η_in_HSE06": 0.99}, {"nucleus": "¹⁷⁷Hf", "count": 1, "place_Å": "0.00 -3.88 1.07", "from_the_nearest_atom_with_the_most_spin_Å": 2.38, "neighbours": "8 O at 2.04 to 2.38 Å", "spin_on_each_atom": {"HSE06": -0.006, "DD-PBE0": -0.006, "r²SCAN": -0.007, "PBEsol": -0.005}, "spin_in_its_sphere_in_HSE06": {"p": -0.001, "d": -0.005}, "isotropic_a_MHz": {"HSE06": -8.02, "DD-PBE0": -8.03, "r²SCAN": -7.72, "PBEsol": -6.45}, "axial_b_MHz": {"HSE06": -0.53, "DD-PBE0": -0.55, "r²SCAN": -0.49, "PBEsol": -0.32}, "principal_values_in_HSE06_MHz": [-9.07, -7.63, -7.35], "axis_of_b_in_HSE06": "0.00 0.96 -0.29"}, {"nucleus": "¹⁷⁷Hf", "count": 1, "place_Å": "0.00 -0.49 -3.43", "from_the_nearest_atom_with_the_most_spin_Å": 4.01, "neighbours": "8 O at 2.10 to 2.31 Å", "spin_on_each_atom": {"HSE06": 0.001, "DD-PBE0": 0.001, "r²SCAN": 0.002, "PBEsol": 0.002}, "spin_in_its_sphere_in_HSE06": {"d": 0.001}, "isotropic_a_MHz": {"HSE06": -7.64, "DD-PBE0": -7.3, "r²SCAN": -7.4, "PBEsol": -6.29}, "axial_b_MHz": {"HSE06": 0.77, "DD-PBE0": 0.71, "r²SCAN": 1.01, "PBEsol": 1.06}, "principal_values_in_HSE06_MHz": [-8.64, -8.19, -6.09], "axis_of_b_in_HSE06": "1.00 0.00 0.00"}, {"nucleus": "²⁹Si", "count": 1, "place_Å": "0.00 -3.79 -1.91", "from_the_nearest_atom_with_the_most_spin_Å": 3.2, "neighbours": "4 O at 1.62 to 1.63 Å", "spin_on_each_atom": {"HSE06": -0.001, "DD-PBE0": -0.001, "r²SCAN": -0.001, "PBEsol": -0.001}, "isotropic_a_MHz": {"HSE06": 1.37, "DD-PBE0": 1.3, "r²SCAN": 2.61, "PBEsol": 2.62}, "axial_b_MHz": {"HSE06": -0.34, "DD-PBE0": -0.35, "r²SCAN": -0.28, "PBEsol": -0.22}, "principal_values_in_HSE06_MHz": [1.78, 1.66, 0.69], "axis_of_b_in_HSE06": "0.00 0.66 0.75"}], "agreement_between_methods": {"about": "Each is against HSE06. The overlap is 1 − Σ|s − s′|/Σ(|s| + |s′|) over all atoms, and is 1 where their spins are the same. The counts and the mean are over the shells above that have a principal value of 5 MHz or more in HSE06, and the mean is of the changes' sizes, in the principal value whose axis lies nearest to that of HSE06's largest. DD-PBE0 has nearly HSE06's share of exact exchange in this host, so their agreement is little test.", "DD-PBE0": {"overlap_of_the_atoms'_spins": 0.98, "shells_with_the_same_sign_of_a": "7 of 7", "same_strongest_shell": true, "mean_change_in_the_largest_principal_value_percent": 3}, "r²SCAN": {"overlap_of_the_atoms'_spins": 0.84, "shells_with_the_same_sign_of_a": "7 of 7", "same_strongest_shell": true, "mean_change_in_the_largest_principal_value_percent": 14}, "PBEsol": {"overlap_of_the_atoms'_spins": 0.68, "shells_with_the_same_sign_of_a": "7 of 7", "same_strongest_shell": true, "mean_change_in_the_largest_principal_value_percent": 23}}, "host_crystal": {"space_group": "I4_1/amd", "primitive_cell_Å": ["3.2906 3.2906 2.9854", "-3.2906 -3.2906 2.9854", "3.2906 -3.2906 -2.9854"], "supercell_matrix": [[3, 1, 1], [-1, 0, 2], [-2, -3, -2]], "nearest_image_Å": 13.7}, "run_times": ["a rough start in PBEsol or PBEsol+U, an HSE06 relaxation, and the couplings in HSE06 and then in the three other methods, in VASP (180 atoms): 12,052 s on 16 vCPUs (AMD EPYC)."]}